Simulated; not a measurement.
{"subject": "A step of wet etching: the Si–N bond of Si(OH)₃–NHSiH₃, attacked in water by HF with H₃O⁺, with 3 further water molecules", "context": "The cluster is a free molecule that stands for one site of silicon nitride, with no lattice to hold it. The etchant is met in acidified HF. Clusters and etchants are crossed systematically, so this needn't be a workable etch, and one step's rate isn't a film's etch rate.", "cluster_smiles": "O[Si:1](O)(O)[NH:2][SiH3]", "etchant_smiles": "[FH:3].[OH3+]", "numbered_atoms": "1 is the centre, 2 leaves it, and 3 or an atom like it attacks. Protons on N, O, S and halogens are free to move, so the names are of the starting forms.", "total_charge": 1, "method": {"search": "A learned potential (OrbMol-v2), with a correction for the solvent that we fitted to DFT, searched at random for the complexes, intermediates and saddles, with protons passing directly or by way of the other molecules. It kept only paths on which the named etchant breaks the named bond, though a water may bind the centre too, and which leave the cluster's other bonds whole. So an attack by another of the molecules, on another bond or on a capping group may be faster. Most of that search ran on a quicker network that we taught to copy the potential, which then refined the lowest. All structures are closed shells, so no path by way of radicals, or of the solid's own electrons and holes, was searched.", "structures_and_vibrations": "B3LYP-D4 in PySCF, in a C-PCM continuum of water with SMD's radii (but at least 2 Å for metals), then converged the lowest candidates, followed each saddle downhill to both its ends by relaxations in short steps, and gave the vibrations, by differences of its forces. Its basis is def2-SVP on H to F, and def2-TZVP on heavier atoms without the main groups' f functions, with diffuse functions on N, chalcogens and halogens. Every structure, vibration and energy here is from DFT or beyond. ", "energies": "Final energies are single points by PySCF, in the def2-TZVPD basis with density fitting, in SMD's continuum of water at 25 °C, with SMD18's radii for Br and I and at least 2 Å for each metal. Elements past Kr have def2's scalar-relativistic core potentials, and there is no other relativity, no spin–orbit coupling and no counterpoise correction. The second continuum is C-PCM, with 1.2 times the van der Waals radii (1.32 Å for H, and at least 2.4 Å for metals) and no surface tensions. The values in a vacuum are on the same structures. There most ions with two or more negative charges don't bind their last electrons, which only the basis holds in. CCSD(T) is a composite estimate of its basis limit in a vacuum, with ωB97M-V's solvation energy added: Hartree–Fock in quadruple zeta, MP2's correlation extrapolated from triple and quadruple zeta (both by PySCF), and Psi4's DLPNO-CCSD(T) less its local MP2 in triple zeta, with its normal cut-offs, but for a tight one on pairs and looser ones on triples. The bases are jun-cc-pV(n+d)Z for H, B to F and Al to Cl, cc-pwCVnZ for the d block, and aug-cc-pwCVnZ less its highest diffuse shell for the heavier p block, with core potentials from Cu on. The d block's outer cores and the heavier p block's d shells are correlated, and other cores are frozen. On 14 small reactions of ours, the local approximation was 0.014 eV (0.6% of their mean size) from canonical CCSD(T) on average, and at most 0.04 eV (3%), and bound every complex a little too weakly.", "charges_and_bond_orders": "Charges, Wiberg's bond orders (both in intrinsic atomic orbitals) and frontier levels are ωB97M-V's in SMD. Atoms are numbered by their lines in that point's own structure, and angles are in degrees.", "free_energies": "A free energy adds to each method's energy the zero-point and thermal terms of a rigid rotor and harmonic oscillator, with Grimme's free-rotor entropy for soft modes, at 1 mol/L. Each state is the lowest arrangement that was found for it, with no symmetry number or entropy of conformers, so values are for one bond. Changes of conformer and of hydrogen bonds, the moves of protons away from an intermediate's centre or within the reactants' and products' complexes, and a metal's uptake of water are all taken to be fast.", "barriers_and_rates": "The barrier is the largest rise in free energy along the path, from the separate reactants, their complex, or any intermediate that is reached before that rise's top. B3LYP-D4, with estimated thermal terms, judges which minima off the path are so reached. But where such a minimum seemed deep enough to raise the barrier, and its way in lay within about 30 kJ/mol of that top, ωB97M-V at 25 °C settles it for all methods. Every method's barrier is along the path that is lowest by ωB97M-V, which needn't be its own lowest. Rates are Eyring's, with no tunnelling or recrossing. The continuum is that of pure water at 25 °C at every temperature, which is a rough stand-in for a hot or concentrated bath, and its own entropy is counted in the energy. Bringing molecules together costs a gas's entropy here, so a barrier from the separate reactants probably grows too fast with temperature, by roughly 15 kJ/mol in 100 K, and these rates give no reliable activation energy."}, "known_errors": "These calculations missed their check against measurements, in every method. On 31 measured rates of molecules in water, ωB97M-V's barriers are 13 kJ/mol (17%) off on average, which is over a hundredfold in rate. It orders 49 of 53 clearly different pairs of molecules' rates rightly, but its differences are about as far off as the measured ones are large. Against 19 etch rates of Si, Ge and their compounds, each taken as one site's barrier, it's 27 kJ/mol (30%) off, and orders only 16 of 21 clear pairs rightly, so it doesn't predict selectivities. Its 22 activation energies are 30 kJ/mol (51%) too low on average. No molecule tested an oxidation, fluoride's attack on Si, or any bond of Si or Ge but Si–O, and nothing tested HfO₂, ZrO₂, a low-k film or any III–V compound but AlN. For Si–N bonds, ωB97M-V's barriers are 38 kJ/mol (40%) too low on average against six etch rates of silicon nitride, and they wrongly make it faster than silica in dilute HF. In our own tests, three new searches in place of the one, with an earlier and less thorough way of following them up, moved 102 barriers by 4 kJ/mol (6%) on average, 13 of them by over 10, and by at most 26. Converging and vibrating the structures again in a triple-zeta basis on every atom moved 21 smaller cases' barriers by 1.2 kJ/mol (1.4%) on average, and by at most 4. The forces leave out the grid's response. Adding it, on a finer grid, moved 34 structures' free energies by 0.3 kJ/mol on average (0.4% of a typical barrier), and by at most 3.", "separate_reactants": {"about": "The zero of every level is the cluster alone at 1 mol/L, and the etchant together with its waters at 1 mol/L, each in the continuum. That leaves out the coming together of HF and H₃O⁺ from a dilute bath, whose free energy is +21 kJ/mol by ωB97M-V at 1 mol/L, from three waters round each.", "cluster": {"centre": "Si2", "centre's_charge": 1.91, "centre's_neighbours": [{"atoms": "Si2–N5", "group": "NH(Si), which leaves", "length_ang": 1.702, "bond_order": 0.78, "charge": -1.22, "hydrogen_bonds_accepted": 0}, {"atoms": "Si2–O1", "group": "OH", "length_ang": 1.643, "bond_order": 0.74, "charge": -0.91, "hydrogen_bonds_accepted": 0, "angle_from_the_leaving_atom": 114}, {"atoms": "Si2–O3", "group": "OH", "length_ang": 1.643, "bond_order": 0.74, "charge": -0.91, "hydrogen_bonds_accepted": 0, "angle_from_the_leaving_atom": 103}, {"atoms": "Si2–O4", "group": "OH", "length_ang": 1.643, "bond_order": 0.74, "charge": -0.91, "hydrogen_bonds_accepted": 0, "angle_from_the_leaving_atom": 115}], "highest_filled_eV": -9.897, "lowest_empty_eV": 0.642}, "etchant_with_its_waters": {"molecules": "HF + H₃O⁺ + 3 H₂O", "highest_filled_eV": -12.274, "imaginary_modes_counted_as_real_per_cm": ["30i"]}}, "mechanism": "associative: the centre takes a new group, and the bond breaks afterwards", "lowest_path_found": [{"point": "the reactants' complex", "molecules": "Si₂H₈NO₃⁺ + HF + 4 H₂O", "free_energy_at_25_C_kJ_per_mol": {"ωB97M-V": 14.8, "PBE0-D3(BJ)": 9.1, "r²SCAN-D4": 12.1, "LC-ωPBE-D3(BJ)": 14.7, "CCSD(T)": 14.7, "ωB97M-V in C-PCM": 7.5}, "energy_without_thermal_terms_by_ωB97M-V_kJ_per_mol": -54.1, "centre": "Si2", "centre's_charge": 1.94, "centre's_neighbours": [{"atoms": "Si2–N5", "group": "NH₂(Si), which leaves", "length_ang": 1.838, "bond_order": 0.53, "charge": -0.98, "hydrogen_bonds_accepted": 0}, {"atoms": "Si2–O1", "group": "OH", "length_ang": 1.607, "bond_order": 0.83, "charge": -0.92, "hydrogen_bonds_accepted": 0, "angle_from_the_leaving_atom": 108}, {"atoms": "Si2–O3", "group": "OH", "length_ang": 1.606, "bond_order": 0.81, "charge": -0.93, "hydrogen_bonds_accepted": 0, "angle_from_the_leaving_atom": 105}, {"atoms": "Si2–O4", "group": "OH", "length_ang": 1.621, "bond_order": 0.79, "charge": -0.9, "hydrogen_bonds_accepted": 0, "angle_from_the_leaving_atom": 106}]}, {"point": "saddle 1", "what": "Between the two ends of its descents, Si2–F7 forms and H19 moves from F7 to O8.", "unstable_mode_per_cm": "126i", "that_mode_mostly_changes": ["Si2–F7", "F7–H19", "O8–H19"], "free_energy_at_25_C_kJ_per_mol": {"ωB97M-V": 27.5, "PBE0-D3(BJ)": 31.7, "r²SCAN-D4": 27.3, "LC-ωPBE-D3(BJ)": 32.5, "CCSD(T)": 32.3, "ωB97M-V in C-PCM": 21.6}, "energy_without_thermal_terms_by_ωB97M-V_kJ_per_mol": -44.1, "centre": "Si2", "centre's_charge": 1.91, "centre's_neighbours": [{"atoms": "Si2–N5", "group": "NH₂(Si), which leaves", "length_ang": 1.855, "bond_order": 0.52, "charge": -0.95, "hydrogen_bonds_accepted": 0}, {"atoms": "Si2–O1", "group": "OH", "length_ang": 1.635, "bond_order": 0.75, "charge": -0.88, "hydrogen_bonds_accepted": 1, "angle_from_the_leaving_atom": 97}, {"atoms": "Si2–O3", "group": "OH", "length_ang": 1.623, "bond_order": 0.8, "charge": -0.9, "hydrogen_bonds_accepted": 0, "angle_from_the_leaving_atom": 98}, {"atoms": "Si2–O4", "group": "OH", "length_ang": 1.611, "bond_order": 0.8, "charge": -0.92, "hydrogen_bonds_accepted": 0, "angle_from_the_leaving_atom": 101}, {"atoms": "Si2–F7", "group": "F", "length_ang": 2.479, "bond_order": 0.13, "charge": -0.63, "hydrogen_bonds_accepted": 1, "angle_from_the_leaving_atom": 172}], "other_changing_bonds": [{"atoms": "F7–H19", "length_ang": 1.187, "bond_order": 0.36}, {"atoms": "O8–H19", "length_ang": 1.164, "bond_order": 0.46}]}, {"point": "intermediate 1", "what": "an adduct", "molecules": "Si₂H₈NO₃F + H₃O⁺ + 3 H₂O", "free_energy_at_25_C_kJ_per_mol": {"ωB97M-V": -19.3, "PBE0-D3(BJ)": -15.1, "r²SCAN-D4": -18.1, "LC-ωPBE-D3(BJ)": -14.9, "CCSD(T)": -19.6, "ωB97M-V in C-PCM": -21.9}, "energy_without_thermal_terms_by_ωB97M-V_kJ_per_mol": -106.6, "centre": "Si2", "centre's_charge": 1.91, "centre's_neighbours": [{"atoms": "Si2–N5", "group": "NH₂(Si), which leaves", "length_ang": 1.958, "bond_order": 0.43, "charge": -0.94, "hydrogen_bonds_accepted": 0}, {"atoms": "Si2–O1", "group": "OH", "length_ang": 1.662, "bond_order": 0.72, "charge": -0.91, "hydrogen_bonds_accepted": 0, "angle_from_the_leaving_atom": 86}, {"atoms": "Si2–O3", "group": "OH", "length_ang": 1.687, "bond_order": 0.66, "charge": -0.86, "hydrogen_bonds_accepted": 1, "angle_from_the_leaving_atom": 87}, {"atoms": "Si2–O4", "group": "OH", "length_ang": 1.673, "bond_order": 0.69, "charge": -0.88, "hydrogen_bonds_accepted": 1, "angle_from_the_leaving_atom": 88}, {"atoms": "Si2–F7", "group": "F", "length_ang": 1.7, "bond_order": 0.53, "charge": -0.64, "hydrogen_bonds_accepted": 0, "angle_from_the_leaving_atom": 179}]}, {"point": "saddle 2", "what": "Between the two ends of its descents, Si2–N5 breaks.", "unstable_mode_per_cm": "152i", "that_mode_mostly_changes": ["Si2–N5"], "free_energy_at_25_C_kJ_per_mol": {"ωB97M-V": -5.8, "PBE0-D3(BJ)": 0.4, "r²SCAN-D4": -5.2, "LC-ωPBE-D3(BJ)": 2.4, "CCSD(T)": -5.4, "ωB97M-V in C-PCM": 1.4}, "energy_without_thermal_terms_by_ωB97M-V_kJ_per_mol": -83.7, "centre": "Si2", "centre's_charge": 1.95, "centre's_neighbours": [{"atoms": "Si2–N5", "group": "NH₂(Si), which leaves", "length_ang": 2.421, "bond_order": 0.21, "charge": -0.97, "hydrogen_bonds_accepted": 0}, {"atoms": "Si2–O1", "group": "OH", "length_ang": 1.646, "bond_order": 0.72, "charge": -0.89, "hydrogen_bonds_accepted": 1, "angle_from_the_leaving_atom": 84}, {"atoms": "Si2–O3", "group": "OH", "length_ang": 1.657, "bond_order": 0.71, "charge": -0.88, "hydrogen_bonds_accepted": 1, "angle_from_the_leaving_atom": 79}, {"atoms": "Si2–O4", "group": "OH", "length_ang": 1.636, "bond_order": 0.77, "charge": -0.9, "hydrogen_bonds_accepted": 0, "angle_from_the_leaving_atom": 85}, {"atoms": "Si2–F7", "group": "F", "length_ang": 1.646, "bond_order": 0.57, "charge": -0.62, "hydrogen_bonds_accepted": 0, "angle_from_the_leaving_atom": 176}]}, {"point": "the products' complex", "molecules": "SiH₃O₃F + SiH₆N⁺ + 4 H₂O", "free_energy_at_25_C_kJ_per_mol": {"ωB97M-V": -63.9, "PBE0-D3(BJ)": -60.0, "r²SCAN-D4": -62.6, "LC-ωPBE-D3(BJ)": -56.1, "CCSD(T)": -68.8, "ωB97M-V in C-PCM": -79.8}, "energy_without_thermal_terms_by_ωB97M-V_kJ_per_mol": -140.4, "centre": "Si2", "centre's_charge": 2.0, "centre's_neighbours": [{"atoms": "Si2–N5", "group": "NH₃(Si), which leaves", "length_ang": 3.613, "bond_order": 0, "charge": -0.79, "hydrogen_bonds_accepted": 0}, {"atoms": "Si2–O1", "group": "OH", "length_ang": 1.636, "bond_order": 0.74, "charge": -0.9, "hydrogen_bonds_accepted": 1}, {"atoms": "Si2–O3", "group": "OH", "length_ang": 1.619, "bond_order": 0.79, "charge": -0.92, "hydrogen_bonds_accepted": 1}, {"atoms": "Si2–O4", "group": "OH", "length_ang": 1.613, "bond_order": 0.79, "charge": -0.93, "hydrogen_bonds_accepted": 0}, {"atoms": "Si2–F7", "group": "F", "length_ang": 1.607, "bond_order": 0.63, "charge": -0.58, "hydrogen_bonds_accepted": 0}]}], "barrier": {"at_25_C_kJ_per_mol": {"ωB97M-V": 27.5, "PBE0-D3(BJ)": 31.7, "r²SCAN-D4": 27.3, "LC-ωPBE-D3(BJ)": 32.5, "CCSD(T)": 32.3, "ωB97M-V in C-PCM": 23.2}, "range_over_the_methods_kJ_per_mol": 9.3, "that_range_as_percent_of_ωB97M-V's_barrier": 34, "by_ωB97M-V_it_runs": "from the separate reactants to saddle 1", "its_parts_by_ωB97M-V_kJ_per_mol": {"energy_in_a_vacuum": -111.7, "the_continuum": 67.6, "zero_point_energy": 15.8, "thermal_enthalpy": -1.3, "minus_T_times_entropy": 57.1}, "the_same_rise_by_the_structures'_B3LYP-D4_kJ_per_mol": 30.6}, "rates": [{"celsius": 25, "barrier_by_ωB97M-V_kJ_per_mol": 27.5, "log10_of_the_rate_per_second_with_1_mol_per_L_of_etchant_with_its_parts_together": {"ωB97M-V": 8.0, "PBE0-D3(BJ)": 7.2, "r²SCAN-D4": 8.0, "LC-ωPBE-D3(BJ)": 7.1, "CCSD(T)": 7.1, "ωB97M-V in C-PCM": 8.7}}, {"celsius": 80, "barrier_by_ωB97M-V_kJ_per_mol": 38.3, "log10_of_the_rate_per_second_with_1_mol_per_L_of_etchant_with_its_parts_together": {"ωB97M-V": 7.2, "PBE0-D3(BJ)": 6.6, "r²SCAN-D4": 7.2, "LC-ωPBE-D3(BJ)": 6.5, "CCSD(T)": 6.5, "ωB97M-V in C-PCM": 8.1}}], "net_reaction": {"about": "That bond's reaction with the neutral reagent, between separate molecules in the continuum with no explicit water, each at 1 mol/L but for water, which is pure. Against eight measured equilibria, ωB97M-V's net reactions are 28 kJ/mol (109%) too favourable for the four in which HF replaces a borate's OH, and 6 (47%) off on average for the rest. Against the NBS tables (Wagman et al., J. Phys. Chem. Ref. Data 11, Suppl. 2, 1982), ωB97M-V in SMD hydrates a lone HF 14 kJ/mol (43%) too weakly, and a water 4 kJ/mol (16%) too strongly, which by itself makes the side with HF too high.", "smiles": "F + O[Si](O)(O)N[SiH3] >> N[SiH3] + O[Si](O)(O)F", "free_energy_at_25_C_kJ_per_mol": {"ωB97M-V": -71.6, "PBE0-D3(BJ)": -68.0, "r²SCAN-D4": -76.7, "LC-ωPBE-D3(BJ)": -66.6, "CCSD(T)": -71.5, "ωB97M-V in C-PCM": -73.3}, "energy_without_thermal_terms_by_ωB97M-V_kJ_per_mol": -62.4}, "other_saddles_or_held_points": {"about": "These are the structures' own B3LYP-D4 energies, with no thermal terms, above the reactants' complex. None is on the paths above.", "list": [{"between": ["intermediate 1", "an adduct"], "is_a_saddle": true, "energy_kJ_per_mol": -7.7, "changing_bonds_ang": ["O–H 1.15", "O–H 1.27"]}, {"between": ["the products' complex", "an adduct"], "is_a_saddle": true, "energy_kJ_per_mol": 9.2, "changing_bonds_ang": ["Si–N 2.42", "O–H 1.45", "O–H 1.05", "O–H 1.06", "O–H 1.44"]}, {"between": ["the reactants' complex", "an adduct"], "is_a_saddle": true, "energy_kJ_per_mol": 41.9, "changing_bonds_ang": ["Si–F 2.21", "F–H 1.15", "O–H 1.20"]}]}, "starts_in_the_search": 9395, "series": ["Si–NHSiH₃, with NH₂ or OH on the centre, in which what changes is the number of OH groups on the centre", "Si–NHSiH₃, with OH or F on the centre, in which what changes is the number of F groups on the centre", "Si(OH)–NHSiH₃, with OH or NHSiH₃ on the centre, in which what changes is the number of NHSiH₃ groups on the centre", "Si(OH)₃ bound to N, in which what changes is the group that leaves", "Si(OH)₃ bound to SiH₃ through a bridge, in which what changes is the bridge", "Si(OH)₃–NHSiH₃ with each etchant"], "structures_ang": {"the separate cluster": ["O 0.000 -0.064 -2.437", "Si -0.489 0.270 -0.905", "O 0.130 1.678 -0.326", "O -2.114 0.338 -1.137", "N 0.019 -0.865 0.258", "Si 0.918 -0.615 1.723", "H 0.947 -0.204 -2.588", "H -0.049 2.507 -0.793", "H -2.675 0.465 -0.358", "H -0.240 -1.836 0.075", "H 2.266 -0.049 1.460", "H 1.068 -1.937 2.377", "H 0.219 0.311 2.650"], "the reactants' complex": ["O -0.296 0.563 -2.518", "Si 1.159 0.251 -1.913", "O 1.517 -1.265 -1.521", "O 2.345 0.768 -2.888", "N 1.332 1.200 -0.349", "Si 2.485 0.531 0.919", "F -0.194 -3.023 -0.775", "O -1.969 -1.976 0.355", "O -2.398 0.356 -0.925", "O -1.045 1.442 1.126", "O -1.013 -0.853 2.635", "H -1.134 0.478 -1.978", "H 0.841 -1.944 -1.238", "H 2.301 1.645 -3.300", "H 1.604 2.170 -0.575", "H 2.650 1.614 1.907", "H 1.813 -0.650 1.486", "H 3.742 0.209 0.222", "H -1.040 -2.527 -0.232", "H -1.632 -1.628 1.223", "H 0.397 1.310 0.132", "H -2.227 -1.167 -0.165", "H -2.087 0.916 -0.168", "H -3.270 0.689 -1.188", "H -1.176 2.267 1.617", "H -1.055 0.713 1.791", "H -1.540 -0.961 3.444", "H -0.112 -1.128 2.875"], "saddle 1": ["O 0.437 0.048 -1.394", "Si 1.243 1.124 -0.462", "O 2.775 1.517 -0.827", "O 0.841 1.186 1.097", "N 0.426 2.660 -1.106", "Si -1.225 3.092 -0.406", "F 2.453 -0.972 0.071", "O 1.113 -2.478 1.282", "O -1.928 -1.188 -0.351", "O -0.483 -3.544 -0.520", "O -0.747 -0.718 2.062", "H 0.828 -0.841 -1.431", "H 3.439 0.842 -0.611", "H 0.255 0.496 1.517", "H 0.359 2.591 -2.133", "H -0.958 3.705 0.904", "H -1.973 1.826 -0.321", "H -1.823 4.038 -1.366", "H 1.796 -1.746 0.688", "H 1.063 3.457 -0.955", "H 0.554 -2.977 0.606", "H 0.456 -1.898 1.754", "H -2.819 -0.984 -0.674", "H -1.318 -0.613 -0.856", "H -1.142 -2.811 -0.525", "H -0.972 -4.332 -0.237", "H -1.384 -0.870 1.321", "H -1.267 -0.610 2.874"], "intermediate 1": ["O -1.480 -2.890 -0.260", "Si -0.843 -1.453 -0.802", "O 0.731 -1.401 -1.408", "O -1.623 -0.001 -0.517", "N -0.055 -1.290 0.983", "Si -1.148 -1.544 2.404", "F -1.512 -1.618 -2.356", "O 2.353 0.588 -0.916", "O -0.507 2.403 0.202", "O 1.156 2.579 -1.959", "O 1.596 1.247 1.444", "H -2.028 -3.368 -0.900", "H 0.787 -1.540 -2.367", "H -2.222 0.268 -1.230", "H 0.434 -0.388 1.084", "H -1.094 -2.975 2.753", "H -0.611 -0.714 3.505", "H -2.509 -1.109 2.046", "H 2.154 1.730 2.073", "H 1.773 -0.222 -1.103", "H 2.185 0.828 0.067", "H 0.702 -1.984 1.030", "H -1.178 3.028 0.514", "H -0.980 1.557 0.012", "H 1.919 1.372 -1.436", "H 0.683 2.387 -2.784", "H 0.458 2.658 -1.261", "H 0.857 1.851 1.182"], "saddle 2": ["O -0.310 -0.087 1.754", "Si -0.805 -1.493 1.055", "O -1.903 -1.329 -0.175", "O 0.182 -2.794 1.145", "N 0.626 -0.779 -0.763", "Si 0.399 -1.594 -2.316", "F -1.858 -1.993 2.217", "O -0.984 2.191 0.586", "O 1.430 2.620 -0.088", "O -2.265 1.170 -1.361", "O 2.276 0.687 1.704", "H 0.660 0.132 1.758", "H -2.793 -1.660 0.029", "H 0.977 -2.838 0.597", "H 1.593 -0.829 -0.426", "H 1.569 -1.382 -3.206", "H -0.812 -1.048 -2.959", "H 0.254 -3.045 -2.060", "H -2.237 0.238 -1.044", "H -0.033 2.452 0.268", "H -0.836 1.357 1.130", "H 0.411 0.220 -0.823", "H 1.874 1.996 0.534", "H 1.777 3.500 0.127", "H -1.528 1.873 -0.235", "H -3.205 1.408 -1.400", "H 2.925 0.036 1.391", "H 2.614 0.991 2.563"], "the products' complex": ["O 1.406 -1.439 1.549", "Si 1.380 0.194 1.461", "O 2.248 0.796 0.235", "O -0.188 0.574 1.455", "N -1.095 -2.160 0.282", "Si -2.413 -1.599 1.433", "F 2.051 0.791 2.793", "O 1.893 -0.366 -2.077", "O -0.838 -0.381 -1.868", "O -1.042 2.025 -0.596", "O 1.357 3.232 -0.922", "H 2.243 -1.928 1.539", "H 2.171 0.333 -0.661", "H -0.563 1.160 0.739", "H -0.153 -2.122 0.721", "H -2.875 -0.288 0.955", "H -3.470 -2.624 1.312", "H -1.825 -1.577 2.781", "H -1.816 2.605 -0.530", "H 2.223 -1.277 -2.105", "H -1.040 -1.551 -0.576", "H 0.907 -0.442 -2.102", "H -1.017 0.524 -1.511", "H -1.395 -0.478 -2.655", "H -1.237 -3.126 -0.041", "H -0.256 2.608 -0.771", "H 1.815 2.498 -0.460", "H 1.528 4.018 -0.380"]}, "run_times": ["search by a learned potential (OrbMol-v2) plus a model of solvation (28 atoms): 828 s on 32 vCPUs (AMD EPYC).", "convergence of saddles, with the descents to their ends, by B3LYP-D4 in C-PCM water, in PySCF, 5 runs (28 atoms): 734 to 1,468 s each on 8 vCPUs (AMD EPYC).", "relaxation of the lowest candidates by B3LYP-D4 in C-PCM water, in PySCF, 3 runs (28 atoms): 393 to 610 s each on 8 vCPUs (AMD EPYC).", "vibrations by B3LYP-D4 in C-PCM water, in PySCF, 5 runs (28 atoms): 1,112 to 1,212 s each on 16 vCPUs (AMD EPYC, Intel Xeon).", "search by a learned potential (OrbMol-v2) plus a model of solvation, 2 runs (13 to 15 atoms): 157 to 392 s each on 16 vCPUs (AMD EPYC).", "relaxation of the lowest candidates by B3LYP-D4 in C-PCM water, in PySCF, 5 runs (2 to 15 atoms): 12 to 172 s each on 4 vCPUs (AMD EPYC, Intel Xeon).", "vibrations by B3LYP-D4 in C-PCM water, in PySCF, 5 runs (2 to 15 atoms): 7 to 311 s each on 4 vCPUs (AMD EPYC).", "search by a learned potential (OrbMol-v2) plus a model of solvation, 3 runs (2 to 8 atoms): 11 to 142 s each on 4 vCPUs (AMD EPYC).", "def2-TZVPD single points in PySCF, in four functionals in SMD water, and in ωB97M-V also in C-PCM and a vacuum, 10 runs (2 to 28 atoms): 11 to 1,054 s each on 4 vCPUs (AMD EPYC)."]}